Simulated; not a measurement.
{"formula": "La2Ni3ZnAs4", "space_group": "P-4m2", "property": "Bader charges", "method": {"name": "r²SCAN, with Bader's analysis of the density", "program": "our DFT code", "known_error": "In our tests on over 100 crystals, our DFT code's and VASP's mean charges of an element differed by 0.01 e in the median, and by about 0.3 e at most, in perchlorates, where our DFT code's match a calculation with all the electrons."}, "notes": ["Sites are numbered by element in the order of the structure's list, and are given only where an element's atoms differ by 0.05 e or more.", "A Bader charge is not an oxidation state: in a salt it's usually smaller, and in an alloy it also counts how the atoms share the space.", "Our own script averages the atoms' charges, and gives any maximum of the density on a bond between two like atoms of a non-metal or metalloid to those atoms.", "Electrons between the atoms, as in an electride, count as an atom's unless the density has a maximum there."], "structure": {"cell": {"a": 4.286, "c": 9.611}, "sites": [["La", "2g", 0, 0.5, 0.2558], ["Ni", "1a", 0, 0, 0], ["Ni", "2g", 0, 0.5, 0.6096], ["Zn", "1b", 0.5, 0.5, 0], ["As", "1c", 0.5, 0.5, 0.5], ["As", "1d", 0, 0, 0.5], ["As", "2g", 0, 0.5, 0.8614]], "relaxed_in": "r²SCAN", "starting_structure": "a calculated one from the Alexandria database"}, "values": {"mean_charges_e": {"La": 1.56, "Ni": -0.15, "Zn": 0.37, "As": -0.76}, "charges_of_unlike_sites_e": {"As1": -0.54, "As2": -0.54, "As3": -0.98}, "mean_basin_volumes_Å3": {"La": 20.8, "Ni": 13.5, "Zn": 13.4, "As": 20.3}}, "ground_state": {"method": "r²SCAN", "program": "our DFT code", "energy_above_hull_meV_per_atom": 53, "magnetic_order": "none"}, "run_times": {"this_property": ["Our DFT code, r²SCAN single point with Bader charges (10 atoms, 486 k-points): 49 s on 4 vCPUs (AMD EPYC)."]}}